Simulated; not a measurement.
{"material": "Sr(111) on Li₂O(110) (antifluorite structure)", "family": "metal films on oxides and halides", "design": {"metal": "Sr(111)", "substrate": "Li2O(110)"}, "interface": "Sr(111) on Li₂O(110) (antifluorite structure)", "metal_structure": "fcc", "model": "A clean film on a clean face, at 0 K. It is strained to a common cell with at least six of its atoms to a layer, and never to a smaller one or a multiple of that, even where the two lattices match, so it usually meets the face at many different sites. The work of adhesion is the work to part them, or twice the metal's surface energy if that is less. The contact angle follows from it by the Young–Dupré equation.", "method": "r²SCAN+rVV10 with PAW at 450 eV, in the DFT code. The learned potential PET-MAD searched for the face's reconstruction and the film's placing, and DFT relaxed the lowest that it found, with the ceramic's lower half held and the film's outer layers rigid. There is no dipole correction. Each material's crystal and surface energy, and an insulator's band edges, were calculated once beforehand, and aren't among this design's timed runs.", "check_against_measurements": {"summary": "The work of adhesion was compared with published wetting, mostly read at second hand (Harding 1970, Ogino 1973, Li 1992, Gladkikh 2015, and others). Nearly all is of liquid drops, whose works were divided by 0.78, the median ratio of the liquids' measured tensions to the calculated surface energies. On 46 pairs, changes were 0.73 J/m² off, against 0.84 for predicting none, but changes of substrate alone were no better than predicting none, and Fe, Co and Ni on silica came out about 1 J/m² too low. So the least change is supported only for a change of metal. A single contact angle, fitted to all pairs, does better, at 0.60. Pairs that reacted in the laboratory were left out, though some are allowed here, such as Ti on MgO. The angle was not scored, and the height and the barrier are unchecked. Three pairs that were found later, on Y₂O₃ and BaTiO₃, were missed by 0.4 to 0.6 J/m², and leave those figures nearly as they are. Only 16 of the listed crystals were compared, so the rest are unchecked, as are films of Sb, Bi and compounds.", "properties": {"work of adhesion": {"bar": "missed, with an error in a change of 0.73 J/m² where at most 0.45 was allowed, and 73% of signs right where 80% were needed", "least_change_taken_as_resolved": "0.8 J/m²"}}, "failed": {"a work of adhesion's change between two substrates": "an error in a change of 0.68 J/m², against a bar of 0.45 and 0.60 for predicting no change"}}, "known_limit": "The work to part is the strained film's, while the metal's surface energy is the unstrained one. The contact angle, the cap on the work of adhesion and any interface energy therefore mix the two, and may be biased where the strain changes the film's area by over 5%, as it does in this cell. The size of that bias wasn't calculated.", "caution": "Some of these results are doubtful; see the notes after them.", "work_of_adhesion_J_per_m2": 0.67, "work_to_part_J_per_m2": 0.67, "work_to_part_before_sides_relax_J_per_m2": 1.0, "work_to_part_by_PET_MAD_J_per_m2": 0.57, "given_back_as_sides_relax_J_per_m2": {"film": 0.15, "ceramic": 0.18}, "contact_angle_degrees": 56, "metal_surface_energy_J_per_m2": 0.43, "ceramic_surface_energy_mean_of_both_faces_J_per_m2": 1.21, "first_layer_above_highest_ceramic_atom_angstrom": 2.35, "first_layer_to_nearest_ceramic_atom": {"Sr–Li": {"least_angstrom": 2.89, "mean_angstrom": 2.98, "film_atoms": 6, "film_atoms_near_the_least": 6, "near_means_within_angstrom": 0.35}, "Sr–O": {"least_angstrom": 2.55, "mean_angstrom": 2.57, "film_atoms": 6, "film_atoms_near_the_least": 6, "near_means_within_angstrom": 0.35}}, "in_the_top_angstrom_of_a_cell_of_the_bare_face": "2 Li and 1 O", "area_angstrom2": 103.0, "film_principal_strains": [0.0636, 0.0132], "angle_as_laid_between_film_shortest_in_plane_bond_and_face_shortest_repeat_degrees": 31.2, "k_mesh": [6, 1, 1], "electron_barrier_with_HSE06_edges_eV": 2.21, "ceramic_HSE06_gap_on_its_mesh_eV": 6.67, "barrier_range_over_the_middle_atoms_eV": 0.29, "barrier_definition": "The bulk's HSE06 conduction edge, lined up on the electrostatic potential at the slab's middle atoms, less the slab's r²SCAN+rVV10 Fermi level. The range is the span of those atoms' line-ups. That span is between single sites of a thin, relaxed slab, and isn't the mean's error. In 173 test designs the innermost atoms alone moved the mean by at most about 0.25 eV.", "bulk_HSE06_and_r2SCAN_edges_seconds_on_16_CPUs": 6, "structure_relaxed_by_PET_MAD": {"cell_angstrom": [[0.0, 4.562, 0.0], [-22.58, 0.0, 0.0], [0.0, 0.0, 32.011]], "elements": ["Li", "Li", "Li", "Li", "Li", "Li", "Li", "Li", "Li", "Li", "Li", "Li", "Li", "Li", "O", "O", "O", "O", "O", "O", "O", "Li", "Li", "Li", "Li", "Li", "Li", "Li", "O", "O", "O", "O", "O", "O", "O", "Li", "Li", "Li", "Li", "Li", "Li", "Li", "Li", "Li", "Li", "Li", "Li", "Li", "Li", "Li", "Li", "Li", "Li", "Li", "Li", "Li", "O", "O", "O", "O", "O", "O", "O", "Li", "Li", "Li", "Li", "Li", "Li", "Li", "Li", "Li", "Li", "Li", "Li", "Li", "Li", "O", "O", "O", "O", "O", "O", "O", "Li", "Li", "Li", "Li", "Li", "Li", "Li", "Li", "Li", "Li", "Li", "Li", "Li", "Li", "O", "O", "O", "O", "O", "O", "O", "Li", "Li", "Li", "Li", "Li", "Li", "Li", "O", "O", "O", "O", "O", "O", "O", "Li", "Li", "Li", "Li", "Li", "Li", "Li", "Sr", "Sr", "Sr", "Sr", "Sr", "Sr", "Sr", "Sr", "Sr", "Sr", "Sr", "Sr", "Sr", "Sr", "Sr", "Sr", "Sr", "Sr", "Sr", "Sr", "Sr", "Sr", "Sr", "Sr"], "positions_angstrom": [[-17.741, 1.026, 5.5], [-14.515, 1.026, 5.5], [-11.29, 1.026, 5.5], [-8.064, 1.026, 5.5], [-4.838, 1.026, 5.5], [-1.612, 1.026, 5.5], [-20.967, 1.026, 5.5], [-17.742, 3.53, 5.501], [-14.516, 3.53, 5.501], [-11.29, 3.53, 5.501], [-8.065, 3.53, 5.501], [-4.839, 3.53, 5.501], [-1.613, 3.53, 5.501], [-20.968, 3.53, 5.501], [-19.353, 4.559, 5.582], [-16.128, 4.559, 5.582], [-12.902, 4.559, 5.582], [-9.676, 4.559, 5.582], [-6.45, 4.559, 5.582], [-3.224, 4.559, 5.582], [-22.579, 4.559, 5.582], [-19.356, 3.417, 7.095], [-16.13, 3.417, 7.095], [-12.904, 3.417, 7.095], [-9.678, 3.417, 7.095], [-6.452, 3.417, 7.095], [-3.227, 3.417, 7.095], [-0.001, 3.417, 7.095], [-17.742, 2.279, 7.055], [-14.516, 2.279, 7.055], [-11.29, 2.279, 7.055], [-8.064, 2.279, 7.055], [-4.839, 2.279, 7.055], [-1.613, 2.279, 7.055], [-20.967, 2.279, 7.055], [-19.354, 1.14, 7.096], [-16.128, 1.14, 7.096], [-12.903, 1.14, 7.096], [-9.677, 1.14, 7.096], [-6.451, 1.14, 7.096], [-3.225, 1.14, 7.096], [-22.58, 1.14, 7.096], [-17.742, 1.14, 8.714], [-14.516, 1.14, 8.714], [-11.29, 1.14, 8.714], [-8.064, 1.14, 8.714], [-4.839, 1.14, 8.714], [-1.613, 1.14, 8.714], [-20.967, 1.14, 8.714], [-17.742, 3.421, 8.714], [-14.516, 3.421, 8.714], [-11.29, 3.421, 8.714], [-8.064, 3.421, 8.714], [-4.839, 3.421, 8.714], [-1.613, 3.421, 8.714], [-20.967, 3.421, 8.714], [-19.354, 0.0, 8.714], [-16.129, 0.0, 8.714], [-12.903, 0.0, 8.714], [-9.677, 0.0, 8.714], [-6.452, 0.0, 8.714], [-3.226, 0.0, 8.714], [0.0, 0.0, 8.714], [-19.346, 3.425, 10.292], [-16.141, 3.416, 10.297], [-12.896, 3.419, 10.326], [-9.694, 3.421, 10.319], [-6.424, 3.422, 10.317], [-3.231, 3.424, 10.321], [-0.008, 3.412, 10.258], [-19.35, 1.149, 10.259], [-16.125, 1.14, 10.32], [-12.927, 1.142, 10.314], [-9.66, 1.145, 10.32], [-6.459, 1.146, 10.32], [-3.206, 1.149, 10.296], [-0.013, 1.136, 10.294], [-17.741, 2.284, 10.361], [-14.524, 2.274, 10.379], [-11.294, 2.281, 10.38], [-8.058, 2.28, 10.376], [-4.826, 2.285, 10.377], [-1.612, 2.276, 10.364], [-20.969, 2.279, 10.303], [-17.808, 1.149, 11.894], [-14.532, 1.098, 12.001], [-11.306, 1.14, 11.897], [-8.055, 1.11, 12.001], [-4.792, 1.145, 11.894], [-1.626, 1.111, 11.956], [-20.923, 1.137, 11.829], [-17.726, 3.45, 11.942], [-14.559, 3.402, 11.912], [-11.293, 3.448, 12.006], [-8.048, 3.418, 11.896], [-4.815, 3.456, 12.009], [-1.551, 3.413, 11.897], [-21.026, 3.419, 11.826], [-19.362, 0.012, 11.937], [-16.154, -0.01, 12.022], [-12.919, -0.005, 12.03], [-9.675, 0.0, 12.024], [-6.428, 0.005, 12.023], [-3.197, 0.007, 12.026], [-22.575, -0.018, 11.948], [-19.474, 3.326, 13.309], [-16.092, 3.369, 13.617], [-13.05, 3.355, 13.543], [-9.55, 3.371, 13.556], [-6.537, 3.38, 13.575], [-3.038, 3.382, 13.534], [0.086, 3.371, 13.577], [-17.834, 2.363, 13.619], [-14.569, 2.147, 13.649], [-11.303, 2.411, 13.647], [-8.044, 2.156, 13.634], [-4.788, 2.425, 13.654], [-1.524, 2.186, 13.643], [-20.967, 2.274, 13.396], [-19.445, 1.17, 13.555], [-16.304, 1.193, 13.508], [-12.816, 1.191, 13.576], [-9.793, 1.207, 13.545], [-6.296, 1.219, 13.524], [-3.275, 1.21, 13.612], [-22.467, 1.22, 13.338], [-4.659, 3.226, 16.103], [-23.716, 6.117, 16.042], [-11.336, 3.226, 16.081], [-7.988, 5.899, 16.061], [-18.269, 2.957, 15.981], [-14.721, 5.918, 16.084], [-5.052, 1.172, 19.575], [-23.967, 3.551, 19.573], [-12.476, 1.162, 19.605], [-8.742, 3.492, 19.556], [-20.182, 1.132, 19.346], [-16.263, 3.492, 19.557], [-6.106, 3.482, 23.009], [-2.342, 1.201, 23.009], [-13.632, 3.482, 23.009], [-9.869, 1.201, 23.009], [-21.159, 3.482, 23.009], [-17.396, 1.201, 23.009], [-3.597, 3.482, 26.511], [-22.414, 5.763, 26.511], [-11.124, 3.482, 26.511], [-7.36, 5.763, 26.511], [-18.65, 3.482, 26.511], [-14.887, 5.763, 26.511]]}, "structure_relaxed_by_DFT": {"cell_angstrom": [[0.0, 4.562, 0.0], [-22.58, 0.0, 0.0], [0.0, 0.0, 32.011]], "elements": ["Li", "Li", "Li", "Li", "Li", "Li", "Li", "Li", "Li", "Li", "Li", "Li", "Li", "Li", "O", "O", "O", "O", "O", "O", "O", "Li", "Li", "Li", "Li", "Li", "Li", "Li", "O", "O", "O", "O", "O", "O", "O", "Li", "Li", "Li", "Li", "Li", "Li", "Li", "Li", "Li", "Li", "Li", "Li", "Li", "Li", "Li", "Li", "Li", "Li", "Li", "Li", "Li", "O", "O", "O", "O", "O", "O", "O", "Li", "Li", "Li", "Li", "Li", "Li", "Li", "Li", "Li", "Li", "Li", "Li", "Li", "Li", "O", "O", "O", "O", "O", "O", "O", "Li", "Li", "Li", "Li", "Li", "Li", "Li", "Li", "Li", "Li", "Li", "Li", "Li", "Li", "O", "O", "O", "O", "O", "O", "O", "Li", "Li", "Li", "Li", "Li", "Li", "Li", "O", "O", "O", "O", "O", "O", "O", "Li", "Li", "Li", "Li", "Li", "Li", "Li", "Sr", "Sr", "Sr", "Sr", "Sr", "Sr", "Sr", "Sr", "Sr", "Sr", "Sr", "Sr", "Sr", "Sr", "Sr", "Sr", "Sr", "Sr", "Sr", "Sr", "Sr", "Sr", "Sr", "Sr"], "positions_angstrom": [[-17.741, 1.026, 5.5], [-14.515, 1.026, 5.5], [-11.29, 1.026, 5.5], [-8.064, 1.026, 5.5], [-4.838, 1.026, 5.5], [-1.612, 1.026, 5.5], [-20.967, 1.026, 5.5], [-17.742, 3.53, 5.501], [-14.516, 3.53, 5.501], [-11.29, 3.53, 5.501], [-8.065, 3.53, 5.501], [-4.839, 3.53, 5.501], [-1.613, 3.53, 5.501], [-20.968, 3.53, 5.501], [-19.353, 4.559, 5.582], [-16.128, 4.559, 5.582], [-12.902, 4.559, 5.582], [-9.676, 4.559, 5.582], [-6.45, 4.559, 5.582], [-3.224, 4.559, 5.582], [-22.579, 4.559, 5.582], [-19.356, 3.417, 7.095], [-16.13, 3.417, 7.095], [-12.904, 3.417, 7.095], [-9.678, 3.417, 7.095], [-6.452, 3.417, 7.095], [-3.227, 3.417, 7.095], [-0.001, 3.417, 7.095], [-17.742, 2.279, 7.055], [-14.516, 2.279, 7.055], [-11.29, 2.279, 7.055], [-8.064, 2.279, 7.055], [-4.839, 2.279, 7.055], [-1.613, 2.279, 7.055], [-20.967, 2.279, 7.055], [-19.354, 1.14, 7.096], [-16.128, 1.14, 7.096], [-12.903, 1.14, 7.096], [-9.677, 1.14, 7.096], [-6.451, 1.14, 7.096], [-3.225, 1.14, 7.096], [-22.58, 1.14, 7.096], [-17.742, 1.14, 8.714], [-14.516, 1.14, 8.714], [-11.29, 1.14, 8.714], [-8.064, 1.14, 8.714], [-4.839, 1.14, 8.714], [-1.613, 1.14, 8.714], [-20.967, 1.14, 8.714], [-17.742, 3.421, 8.714], [-14.516, 3.421, 8.714], [-11.29, 3.421, 8.714], [-8.064, 3.421, 8.714], [-4.839, 3.421, 8.714], [-1.613, 3.421, 8.714], [-20.967, 3.421, 8.714], [-19.354, 0.0, 8.714], [-16.129, 0.0, 8.714], [-12.903, 0.0, 8.714], [-9.677, 0.0, 8.714], [-6.452, 0.0, 8.714], [-3.226, 0.0, 8.714], [0.0, 0.0, 8.714], [-19.342, 3.422, 10.299], [-16.143, 3.421, 10.317], [-12.905, 3.423, 10.36], [-9.692, 3.424, 10.35], [-6.422, 3.426, 10.344], [-3.221, 3.425, 10.348], [-0.01, 3.416, 10.262], [-19.343, 1.143, 10.263], [-16.131, 1.138, 10.351], [-12.932, 1.14, 10.345], [-9.661, 1.142, 10.351], [-6.45, 1.144, 10.353], [-3.207, 1.142, 10.314], [-0.013, 1.136, 10.299], [-17.743, 2.283, 10.318], [-14.53, 2.279, 10.346], [-11.297, 2.284, 10.347], [-8.056, 2.28, 10.344], [-4.823, 2.286, 10.342], [-1.61, 2.278, 10.316], [-20.968, 2.279, 10.24], [-17.834, 1.16, 11.919], [-14.539, 1.091, 12.029], [-11.317, 1.174, 11.936], [-8.047, 1.09, 12.021], [-4.762, 1.182, 11.939], [-1.619, 1.105, 11.95], [-20.913, 1.131, 11.793], [-17.731, 3.449, 11.949], [-14.594, 3.384, 11.956], [-11.296, 3.473, 12.028], [-8.04, 3.384, 11.938], [-4.808, 3.48, 12.023], [-1.515, 3.394, 11.917], [-21.026, 3.419, 11.796], [-19.369, 0.004, 11.876], [-16.172, -0.006, 11.989], [-12.931, 0.002, 12.004], [-9.674, 0.003, 11.996], [-6.417, 0.006, 11.997], [-3.181, 0.01, 11.984], [-22.565, -0.014, 11.876], [-19.485, 3.337, 13.286], [-16.156, 3.382, 13.686], [-13.062, 3.37, 13.559], [-9.553, 3.384, 13.595], [-6.517, 3.399, 13.617], [-3.012, 3.38, 13.513], [0.134, 3.386, 13.584], [-17.874, 2.332, 13.557], [-14.603, 2.184, 13.6], [-11.312, 2.393, 13.596], [-8.03, 2.179, 13.582], [-4.748, 2.406, 13.6], [-1.484, 2.208, 13.555], [-20.966, 2.273, 13.277], [-19.487, 1.154, 13.569], [-16.332, 1.186, 13.516], [-12.832, 1.18, 13.638], [-9.787, 1.194, 13.574], [-6.278, 1.209, 13.557], [-3.213, 1.19, 13.67], [-22.446, 1.205, 13.296], [-4.558, 3.127, 16.061], [-23.461, 6.231, 15.973], [-11.366, 3.116, 16.074], [-7.976, 6.015, 16.059], [-18.519, 2.852, 15.968], [-14.819, 6.091, 16.076], [-5.044, 1.11, 19.503], [-23.941, 3.594, 19.499], [-12.446, 1.088, 19.499], [-8.722, 3.541, 19.49], [-20.133, 1.063, 19.363], [-16.266, 3.616, 19.423], [-6.123, 3.483, 22.913], [-2.36, 1.202, 22.913], [-13.65, 3.483, 22.913], [-9.886, 1.202, 22.913], [-21.176, 3.483, 22.913], [-17.413, 1.202, 22.913], [-3.614, 3.483, 26.415], [-22.431, 5.764, 26.415], [-11.141, 3.483, 26.415], [-7.377, 5.764, 26.415], [-18.668, 3.483, 26.415], [-14.904, 5.764, 26.415]]}, "notes_on_the_results": {"warnings": ["The first layer's atoms have moved sideways against one another by 0.6 Å in rms, so that layer has turned or rearranged under the rest of the film, and the results are for that structure. In PET-MAD this placing takes 0.57 J/m² to part, against a median of 0.56 for all 16."]}, "run_times": ["search of a film's placings with PET-MAD (150 atoms): 351 s on 16 vCPUs (AMD EPYC).", "r²SCAN+rVV10 relaxation of a slab, 5 runs (24 to 150 atoms): 27 to 225 s each on 16 vCPUs (AMD EPYC, Intel Xeon).", "r²SCAN+rVV10 levels of a slab (150 atoms): 45 s on 16 vCPUs (AMD EPYC)."]}